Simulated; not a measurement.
{"formula": "RhSn2", "space_group": "I4/mcm", "property": "relaxed structure and ground state", "method": {"name": "AM05", "program": "VASP 6.6.1", "in_general": "The crystal is relaxed with density functional theory in VASP, a plane-wave PAW code, using AM05, a GGA functional, with spin. DFT starts from a learned potential's guess (PET-MAD or PET-OMat) where that lies near the starting structure, and from the starting structure too where the guess goes far. A few collinear magnetic orders are tried wherever a moment survives, and the relaxation keeps the starting symmetry unless such an order lowers it. All this is at 0 K, for perfectly ordered crystals, without zero-point energy, spin–orbit coupling, a Hubbard U or long-range dispersion forces. VASP gives the energies, forces and stresses, and our own optimiser moves the atoms and the cell, with the stress corrected for the finite cutoff."}, "structure": {"cell": {"a": 6.395, "c": 5.652}, "sites": [["Rh", "4a", 0, 0, 0.25], ["Sn", "8h", 0.1622, 0.6622, 0]], "relaxed_in": "AM05", "starting_structure": "a measured one from the Crystallography Open Database", "before_relaxation": {"space_group": "I4/mcm", "cell": {"a": 6.41, "c": 5.656}, "sites": [["Rh", "4a", 0, 0, 0.25], ["Sn", "8h", 0.1605, 0.6605, 0]]}}, "values": {"volume_Å3_per_atom": 19.26, "density_g_per_cm3": 9.78, "formation_energy_eV_per_atom": -0.453, "band_gap_eV": 0.0, "magnetic_order": "none"}, "measured": ["Measured at an unlisted temperature: a = 6.410 Å and c = 5.656 Å (Havinga et al., Journal of the Less-Common Metals 27, 169, 1972; COD 1523795). The relaxed volume is 0.5% smaller. In the measured cell, the relaxed fractional coordinates put every atom within 0.02 Å of its measured place."], "notes_on_the_results": {"notes": ["Relaxed RhSn₂: space group I4/mcm, 6 atoms in the primitive cell, 19.26 Å³ per atom, 9.78 g/cm³", "Neighbours: Rh has 8 Sn at 2.78 Å and 2 Rh at 2.83 Å. Sn has 4 Rh at 2.78 Å and 11 Sn at 2.93 to 3.51 Å.", "Formation energy: −0.453 eV per atom, from fcc Rh (space group Fm-3m) and grey Sn (space group Fd-3m).", "Magnetism: no moments. No lower state came from starting with parallel spins.", "Band gap (AM05): none, so it is a metal. The density of states at the Fermi level, averaged over about 0.1 eV, is 0.41 per eV per atom."]}, "run_times": {"this_calculation": ["VASP, AM05 single point, 4 runs (6 atoms): from 31 s (192 k-points, light settings) to 51 s (360 k-points) on 16 vCPUs, summing to 2.6 min.", "The learned potential PET-OMat, finite-difference Hessian to precondition DFT's relaxation, 2 runs (6 atoms): 7 to 8 s each on 4 vCPUs (Intel Xeon).", "VASP, AM05 relaxation, 2 runs (6 atoms, 3 steps): 66 s (192 k-points) and 88 s (360 k-points) on 16 vCPUs (Intel Xeon).", "VASP, AM05 single point with band energies (6 atoms, 360 k-points, bands at 94 k-points): 63 s on 16 vCPUs (AMD EPYC).", "Together these used 1.7 vCPU-hours."]}}